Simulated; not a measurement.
{"formula": "AgNiSbS3", "space_group": "P2_12_12_1", "property": "point defect", "of": {"defect": "Ag on Ni's site"}, "method": {"name": "HSE06 supercell at one k-point, with the atoms held where r²SCAN left them after a search in PBEsol, and corrected for its size", "program": "VASP 6.6.1, with our DFT code for the band gap and the permittivities, and pydefect 0.10.1 for the correction"}, "notes": ["Charges from +1 to −3 were calculated, in a supercell of 96 atoms whose images lie 12.8 Å apart. There, at one mean-value k-point, away from Γ, VASP relaxed 16 defect structures with PBEsol, and then, with r²SCAN, the best at each charge that the defect held. A relaxation stops, often at its first step in the second functional, once it is predicted to gain under 4 meV more in the first or 8 meV in the second, and that gain is counted. One that runs out of steps may have up to 50 meV left. The size correction (after Kumagai and Oba) uses a static permittivity of 15 to 21 by axis.", "Each charge's spin was chosen at a k-point that splits degenerate levels, and in PBEsol unless another came close there, so a higher one may be the true one. Only the nearest neighbours are listed, so longer bonds may be left out.", "The remaining notes are on the crystal's structure and ground state.", "r²SCAN puts Cu's and Ag's filled d levels too high, so such a compound's gap is typically 0.6 to 1.1 eV too narrow, and can close."], "structure": {"cell": {"a": 5.075, "b": 7.727, "c": 13.024}, "sites": [["Ag", "4a", 0.0277, 0.1283, 0.4399], ["Ni", "4a", 0.018, 0.6125, 0.7445], ["Sb", "4a", -0.0054, 0.1524, 0.1333], ["S", "4a", 0.1638, 0.1246, 0.911], ["S", "4a", 0.1952, 0.3563, 0.7097], ["S", "4a", 0.2126, 0.6047, 0.8942]], "relaxed_in": "r²SCAN", "starting_structure": "a calculated one from the Open Quantum Materials Database"}, "values": {"host_band_gap_eV": 1.72, "stable_charges": [1, 0, -1], "transition_levels": [{"charges": "+1/0", "above_valence_band_eV": 0.3, "below_conduction_band_eV": 1.43}, {"charges": "0/-1", "above_valence_band_eV": 0.84, "below_conduction_band_eV": 0.89}]}, "ground_state": {"method": "r²SCAN", "program": "our DFT code", "energy_above_hull_meV_per_atom": 33, "magnetic_order": "none"}, "notes_on_the_results": {"notes": ["VASP then ran HSE06 on four of the defect's structures and on the perfect cell, with the atoms held. Those are the states that were stable in r²SCAN or might become so, with any other spin that lay lowest in PBEsol but that neither of the two could hold, and the hybrid hasn't tested any other charge. The valence-band top is the perfect cell's highest level, moved by r²SCAN's step from its k-point to the true top, and the gap of 1.7 eV is HSE06's by our DFT code. These values leave out spin–orbit coupling, which narrows the ground state's gap by 0.02 eV.", "As the Fermi level rises through the gap, the defect's charge goes from +1 to 0, then −1. (+1/0) lies 0.30 eV above the valence-band top and 1.43 eV below the conduction-band bottom. (0/−1) lies 0.84 eV above the valence-band top and 0.89 eV below the conduction-band bottom.", "Counting from the valence-band top, the study from r²SCAN's energies, in the same gap, has (+1/0) at 0.69 eV; (0/−1) at 1.02 eV.", "At a charge of −1, it has 4 S at 2.48 to 2.65 Å, where Ni had 4 S at 2.19 to 2.25 Å, and lies 0.3 Å off the site. At a charge of 0, with one unpaired electron and 64% of the atoms' spin on one Ag and three S, it has 4 S at 2.44 to 2.53 Å, where Ni had 4 S at 2.19 to 2.25 Å. At a charge of +1, it has 4 S at 2.41 to 2.50 Å, where Ni had 4 S at 2.19 to 2.25 Å.", "Where Ag has a partly filled d or f shell, its levels are less sure, since its structures and spins come from semilocal functionals, and a hybrid too can misplace such a shell. Not every starting structure settled in the search for a distortion that traps a hole at a charge of −1, so a lower state at a charge of 0 may have been missed."], "on_the_method": {"known_error": "This sort of defect wasn't checked systematically, but donors' levels deeper than 0.1 eV were 0.3 eV from measured ones on average, and anion vacancies' 0.5 eV."}}, "run_times": {"this_property": ["Our DFT code, r²SCAN single point (24 atoms, 24 k-points): 36 s on 4 vCPUs (Intel Xeon).", "Our DFT code, HSE06 single point with band energies (24 atoms, 30 k-points, bands at 7 k-points): 3.8 min on 32 vCPUs (AMD EPYC).", "Our DFT code, r²SCAN single point with band energies (24 atoms, 48 k-points, bands at 4 k-points): 69 s on 4 vCPUs (Intel Xeon).", "Our DFT code, r²SCAN DFPT Γ-point phonons, permittivity and Born charges with their ground state (24 atoms, 80 k-points, further k-points of its own for the field's response): 9.6 min on 16 vCPUs (Intel Xeon).", "pydefect, finite-size charge corrections, 23 runs: 2 to 4 s each on 4 vCPUs, summing to 54 s.", "Its runs, timed or not, include those on the perfect crystal, and the semilocal search for the defect's structures."]}}